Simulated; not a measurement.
{"formula": "PdInSn", "space_group": "Fmmm", "property": "plasma frequency and Fermi velocity", "method": {"name": "r²SCAN", "program": "The DFT code and BoltzTraP2 26.3.1", "known_error": "In our tests on 28 metals, its plasma frequencies missed the measured ones by 13% in the median and were mostly too high, most of all in the magnets Fe and FeSn, at 1.7 and 2.6 times the measured."}, "notes": ["BoltzTraP2 interpolated the bands from 1963 irreducible k-points. The sums over the Fermi surface are at 300 K, without spin–orbit coupling. The plasma frequency is Drude's, unscreened. All electrons are taken to have one mean free path λ, which isn't calculated. Correlations that make electrons heavier are left out."], "values": {"plasma_frequency_eV": 6.32, "rms_fermi_velocity_1e5_m_per_s": 9.35, "resistivity_times_mean_free_path_1e-16_ohm_m2": 12.3, "lowest_plasma_frequency_eV": 5.76, "highest_plasma_frequency_eV": 6.63, "resistivity_times_mean_free_path_along_best_axis_1e-16_ohm_m2": 11.0, "resistivity_times_mean_free_path_along_worst_axis_1e-16_ohm_m2": 14.2}, "structure": {"cell": {"a": 5.67, "b": 9.212, "c": 9.447}, "sites": [["Pd", "8f", 0.25, 0.25, 0.25], ["In", "8h", 0, 0.1618, 0], ["Sn", "8i", 0, 0, 0.3408]], "relaxed_in": "r²SCAN", "starting_structure": "a calculated one, made by putting other elements into a structure from the Materials Project or the Crystallography Open Database and relaxing it with the learned potential PET-OMat"}, "ground_state": {"method": "r²SCAN", "program": "dft", "energy_above_hull_meV_per_atom": 70, "magnetic_order": "none"}, "notes_on_the_results": {"notes": ["The plasma frequency is 6.63 eV along b, 6.52 along c and 5.76 along a, with a root mean square of 6.32. On their own k-mesh, these sums have 0.36 states per eV and atom at the Fermi level.", "The resistivity times λ is 11.0 × 10⁻¹⁶ Ω m² along b, 12.2 along c and 14.2 along a, with a harmonic mean of 12.3.", "The remaining notes are on the crystal's structure and ground state.", "The crystal lies 70 meV per atom above another structure of this formula, one from Alexandria in space group F-43m."]}, "run_times": {"this_property": ["r²SCAN single point with band energies (6 atoms, 360 k-points, bands at 111 k-points): 17 s on 4 vCPUs (AMD EPYC).", "r²SCAN single point with band energies, 6 runs (6 atoms, 360 k-points): from 8 s (bands at 280 k-points) to 20 s (bands at 1,963 k-points) on 16 vCPUs, summing to 75 s.", "BoltzTraP2, band interpolation and Boltzmann transport, 4 runs (6 atoms, 5 bands): from 10 s (111 irreducible k-points) to 23 s (1,963 irreducible k-points) on 4 vCPUs (AMD EPYC), summing to 56 s.", "Together these used 25 vCPU-minutes."]}}